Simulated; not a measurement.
{"formula": "C7H3KN2O6", "space_group": "C2/c", "property": "infrared spectrum", "method": {"name": "r²SCAN+rVV10, from the harmonic vibrations at Γ and the Born charges, with the response to a field in r²SCAN", "program": "dft", "known_error": "In our tests of r²SCAN on 200 measured infrared and Raman lines of 41 crystals, half of the frequencies were within 1.6% and nine in ten within 7%, soft ones worst, but no intensity was compared with a measurement."}, "notes": ["By symmetry, the optical modes are 26Ag + 31Bg, seen in Raman spectra alone; and 25Au + 29Bu, seen in infrared spectra alone.", "Only a few kinds of bond are examined in naming a mode's motion, so it may also stretch others.", "The lines are at their harmonic, transverse frequencies. Stability away from Γ wasn't calculated. Intensities are areas, averaged over directions and for a mole of the formula as it's written. A relative one has the largest as 100, and is null where symmetry forbids the line. Brackets give the direction of the field that is absorbed. Only the main shares of the kinetic energy are given.", "Harmonic stretches of bonds to H lie several per cent above the real ones.", "The remaining notes are on the crystal's structure and ground state.", "The gap in r²SCAN+rVV10 is typically 20 to 30% too narrow, by our tests."], "caution": "Some of these results are doubtful; see the notes after them.", "structure": {"cell": {"a": 9.814, "b": 17.765, "c": 7.04, "beta": 135.28}, "sites": [["K", "4e", 0, 0.0441, 0.25], ["C", "4e", 0, 0.6258, 0.25], ["C", "4e", 0, 0.7844, 0.25], ["C", "4e", 0, 0.8698, 0.25], ["C", "8f", 0.0584, 0.2549, 0.969], ["C", "8f", 0.061, 0.333, 0.9666], ["O", "8f", 0.0264, 0.0984, 0.9332], ["O", "8f", 0.1292, 0.4427, 0.1962], ["O", "8f", 0.2082, 0.3371, 0.4066], ["N", "8f", 0.137, 0.3739, 0.2058], ["H", "4e", 0, 0.5649, 0.25], ["H", "8f", 0.1038, 0.2246, 0.1397]], "relaxed_in": "r²SCAN+rVV10", "starting_structure": "a measured one from the Crystallography Open Database"}, "values": {"infrared_active_lines": 54, "strongest_line_cm-1": 1337, "its_intensity_km_per_mol": 1079, "total_intensity_km_per_mol": 4971, "highest_polar_longitudinal_frequency_cm-1": 3220, "lines": [{"frequency_cm-1": 23, "symmetry": "Bu (⊥ b)", "relative_intensity": 0, "raman_active": false, "kinetic_energy": "O 69%", "motion": "turns C₇H₃O₆N₂ groups"}, {"frequency_cm-1": 24, "symmetry": "Bg", "relative_intensity": null, "raman_active": true, "kinetic_energy": "O 58%, K 16%", "motion": "turns C₇H₃O₆N₂ groups"}, {"frequency_cm-1": 49, "symmetry": "Bg", "relative_intensity": null, "raman_active": true, "kinetic_energy": "O 32%, K 30%, C 27%", "motion": "shifts C₇H₃O₆N₂ groups"}, {"frequency_cm-1": 66, "symmetry": "Ag", "relative_intensity": null, "raman_active": true, "kinetic_energy": "O 49%, C 32%", "motion": "shifts C₇H₃O₆N₂ groups"}, {"frequency_cm-1": 69, "symmetry": "Bg", "relative_intensity": null, "raman_active": true, "kinetic_energy": "O 77%"}, {"frequency_cm-1": 84, "symmetry": "Ag", "relative_intensity": null, "raman_active": true, "kinetic_energy": "O 91%", "motion": "bends C₇H₃O₆N₂ groups"}, {"frequency_cm-1": 85, "symmetry": "Au (∥ b)", "relative_intensity": 0, "raman_active": false, "kinetic_energy": "O 94%", "motion": "bends C₇H₃O₆N₂ groups"}, {"frequency_cm-1": 95, "symmetry": "Bu (⊥ b)", "relative_intensity": 0, "raman_active": false, "kinetic_energy": "K 44%, C 35%, O 19%"}, {"frequency_cm-1": 103, "symmetry": "Bg", "relative_intensity": null, "raman_active": true, "kinetic_energy": "O 81%"}, {"frequency_cm-1": 109, "symmetry": "Bu (⊥ b)", "relative_intensity": 0, "raman_active": false, "kinetic_energy": "O 76%", "motion": "bends C₇H₃O₆N₂ groups"}, {"frequency_cm-1": 110, "symmetry": "Bu (⊥ b)", "relative_intensity": 0, "raman_active": false, "kinetic_energy": "O 58%, C 21%", "motion": "turns C₇H₃O₆N₂ groups"}, {"frequency_cm-1": 121, "symmetry": "Bg", "relative_intensity": null, "raman_active": true, "kinetic_energy": "K 50%, C 23%, O 21%"}, {"frequency_cm-1": 130, "symmetry": "Bg", "relative_intensity": null, "raman_active": true, "kinetic_energy": "O 49%, C 26%, K 20%", "motion": "shifts C₇H₃O₆N₂ groups"}, {"frequency_cm-1": 130, "symmetry": "Bu (⊥ b)", "relative_intensity": 8, "raman_active": false, "kinetic_energy": "O 49%, K 28%, C 22%"}, {"frequency_cm-1": 134, "symmetry": "Au (∥ b)", "relative_intensity": 1, "raman_active": false, "kinetic_energy": "O 60%, K 17%", "motion": "turns C₇H₃O₆N₂ groups"}, {"frequency_cm-1": 139, "symmetry": "Ag", "relative_intensity": null, "raman_active": true, "kinetic_energy": "O 45%, K 38%"}, {"frequency_cm-1": 139, "symmetry": "Au (∥ b)", "relative_intensity": 0, "raman_active": false, "kinetic_energy": "O 87%", "motion": "bends C₇H₃O₆N₂ groups"}, {"frequency_cm-1": 145, "symmetry": "Ag", "relative_intensity": null, "raman_active": true, "kinetic_energy": "O 84%", "motion": "bends C₇H₃O₆N₂ groups"}, {"frequency_cm-1": 151, "symmetry": "Bu (⊥ b)", "relative_intensity": 0, "raman_active": false, "kinetic_energy": "O 49%, K 27%, C 17%"}, {"frequency_cm-1": 154, "symmetry": "Ag", "relative_intensity": null, "raman_active": true, "kinetic_energy": "K 47%, O 37%"}, {"frequency_cm-1": 158, "symmetry": "Au (∥ b)", "relative_intensity": 3, "raman_active": false, "kinetic_energy": "O 51%, K 36%"}, {"frequency_cm-1": 163, "symmetry": "Bg", "relative_intensity": null, "raman_active": true, "kinetic_energy": "C 58%, O 27%", "motion": "bends C₇H₃O₆N₂ groups"}, {"frequency_cm-1": 169, "symmetry": "Bg", "relative_intensity": null, "raman_active": true, "kinetic_energy": "O 61%, K 24%", "motion": "bends C₇H₃O₆N₂ groups"}, {"frequency_cm-1": 179, "symmetry": "Au (∥ b)", "relative_intensity": 0, "raman_active": false, "kinetic_energy": "O 57%, C 20%, K 19%", "motion": "bends C₇H₃O₆N₂ groups"}, {"frequency_cm-1": 181, "symmetry": "Ag", "relative_intensity": null, "raman_active": true, "kinetic_energy": "O 81%", "motion": "bends C₇H₃O₆N₂ groups"}, {"frequency_cm-1": 196, "symmetry": "Bg", "relative_intensity": null, "raman_active": true, "kinetic_energy": "O 52%, K 41%"}, {"frequency_cm-1": 203, "symmetry": "Bu (⊥ b)", "relative_intensity": 6, "raman_active": false, "kinetic_energy": "O 41%, K 32%, C 23%"}, {"frequency_cm-1": 216, "symmetry": "Bu (⊥ b)", "relative_intensity": 0, "raman_active": false, "kinetic_energy": "C 52%, O 32%", "motion": "bends C₇H₃O₆N₂ groups"}, {"frequency_cm-1": 219, "symmetry": "Bg", "relative_intensity": null, "raman_active": true, "kinetic_energy": "C 75%", "motion": "bends C₇H₃O₆N₂ groups"}, {"frequency_cm-1": 224, "symmetry": "Ag", "relative_intensity": null, "raman_active": true, "kinetic_energy": "C 67%, O 20%", "motion": "bends C₇H₃O₆N₂ groups"}, {"frequency_cm-1": 238, "symmetry": "Au (∥ b)", "relative_intensity": 0, "raman_active": false, "kinetic_energy": "C 66%, O 21%", "motion": "bends C₇H₃O₆N₂ groups"}, {"frequency_cm-1": 322, "symmetry": "Bu (⊥ b)", "relative_intensity": 0, "raman_active": false, "kinetic_energy": "O 64%, C 29%", "motion": "bends C₇H₃O₆N₂ groups"}, {"frequency_cm-1": 323, "symmetry": "Bg", "relative_intensity": null, "raman_active": true, "kinetic_energy": "O 63%, C 29%", "motion": "bends C₇H₃O₆N₂ groups"}, {"frequency_cm-1": 346, "symmetry": "Au (∥ b)", "relative_intensity": 1, "raman_active": false, "kinetic_energy": "O 76%", "motion": "bends C₇H₃O₆N₂ groups"}, {"frequency_cm-1": 347, "symmetry": "Ag", "relative_intensity": null, "raman_active": true, "kinetic_energy": "O 77%", "motion": "bends C₇H₃O₆N₂ groups"}, {"frequency_cm-1": 372, "symmetry": "Au (∥ b)", "relative_intensity": 2, "raman_active": false, "kinetic_energy": "O 61%, C 27%", "motion": "bends C₇H₃O₆N₂ groups"}, {"frequency_cm-1": 374, "symmetry": "Ag", "relative_intensity": null, "raman_active": true, "kinetic_energy": "O 60%, C 28%", "motion": "bends C₇H₃O₆N₂ groups"}, {"frequency_cm-1": 382, "symmetry": "Bg", "relative_intensity": null, "raman_active": true, "kinetic_energy": "O 59%, C 27%", "motion": "bends C₇H₃O₆N₂ groups"}, {"frequency_cm-1": 382, "symmetry": "Bu (⊥ b)", "relative_intensity": 0, "raman_active": false, "kinetic_energy": "O 60%, C 26%", "motion": "bends C₇H₃O₆N₂ groups"}, {"frequency_cm-1": 464, "symmetry": "Bu (⊥ b)", "relative_intensity": 0, "raman_active": false, "kinetic_energy": "C 74%", "motion": "bends C₇H₃O₆N₂ groups"}, {"frequency_cm-1": 465, "symmetry": "Bg", "relative_intensity": null, "raman_active": true, "kinetic_energy": "C 74%", "motion": "bends C₇H₃O₆N₂ groups"}, {"frequency_cm-1": 475, "symmetry": "Au (∥ b)", "relative_intensity": 0, "raman_active": false, "kinetic_energy": "C 67%", "motion": "bends C₇H₃O₆N₂ groups"}, {"frequency_cm-1": 477, "symmetry": "Ag", "relative_intensity": null, "raman_active": true, "kinetic_energy": "C 67%", "motion": "bends C₇H₃O₆N₂ groups"}, {"frequency_cm-1": 534, "symmetry": "Au (∥ b)", "relative_intensity": 3, "raman_active": false, "kinetic_energy": "O 50%, C 36%", "motion": "bends C₇H₃O₆N₂ groups"}, {"frequency_cm-1": 534, "symmetry": "Ag", "relative_intensity": null, "raman_active": true, "kinetic_energy": "O 49%, C 36%", "motion": "bends C₇H₃O₆N₂ groups"}, {"frequency_cm-1": 536, "symmetry": "Bu (⊥ b)", "relative_intensity": 2, "raman_active": false, "kinetic_energy": "C 47%, O 44%", "motion": "bends C₇H₃O₆N₂ groups"}, {"frequency_cm-1": 537, "symmetry": "Bg", "relative_intensity": null, "raman_active": true, "kinetic_energy": "C 47%, O 44%", "motion": "bends C₇H₃O₆N₂ groups"}, {"frequency_cm-1": 615, "symmetry": "Bu (⊥ b)", "relative_intensity": 0, "raman_active": false, "kinetic_energy": "C 50%, O 29%", "motion": "bends C₇H₃O₆N₂ groups"}, {"frequency_cm-1": 615, "symmetry": "Bg", "relative_intensity": null, "raman_active": true, "kinetic_energy": "C 50%, O 30%", "motion": "bends C₇H₃O₆N₂ groups"}, {"frequency_cm-1": 658, "symmetry": "Bu (⊥ b)", "relative_intensity": 0, "raman_active": false, "kinetic_energy": "C 63%, H 27%", "motion": "bends C₇H₃O₆N₂ groups"}, {"frequency_cm-1": 660, "symmetry": "Bg", "relative_intensity": null, "raman_active": true, "kinetic_energy": "C 64%, H 27%", "motion": "bends C₇H₃O₆N₂ groups"}, {"frequency_cm-1": 725, "symmetry": "Ag", "relative_intensity": null, "raman_active": true, "kinetic_energy": "C 53%, O 44%", "motion": "bends C₇H₃O₆N₂ groups"}, {"frequency_cm-1": 726, "symmetry": "Au (∥ b)", "relative_intensity": 8, "raman_active": false, "kinetic_energy": "C 54%, O 44%", "motion": "bends C₇H₃O₆N₂ groups"}, {"frequency_cm-1": 732, "symmetry": "Bu (⊥ b)", "relative_intensity": 12, "raman_active": false, "kinetic_energy": "N 49%, C 22%", "motion": "bends C₇H₃O₆N₂ groups"}, {"frequency_cm-1": 735, "symmetry": "Bg", "relative_intensity": null, "raman_active": true, "kinetic_energy": "N 42%, C 26%, O 21%", "motion": "bends C₇H₃O₆N₂ groups"}, {"frequency_cm-1": 742, "symmetry": "Bu (⊥ b)", "relative_intensity": 8, "raman_active": false, "kinetic_energy": "C 48%, O 39%", "motion": "bends C₇H₃O₆N₂ groups"}, {"frequency_cm-1": 745, "symmetry": "Bg", "relative_intensity": null, "raman_active": true, "kinetic_energy": "C 40%, O 34%, N 22%", "motion": "bends C₇H₃O₆N₂ groups"}, {"frequency_cm-1": 783, "symmetry": "Ag", "relative_intensity": null, "raman_active": true, "kinetic_energy": "N 63%, C 23%", "motion": "bends C₇H₃O₆N₂ groups"}, {"frequency_cm-1": 783, "symmetry": "Au (∥ b)", "relative_intensity": 0, "raman_active": false, "kinetic_energy": "N 63%, C 23%", "motion": "bends C₇H₃O₆N₂ groups"}, {"frequency_cm-1": 800, "symmetry": "Bg", "relative_intensity": null, "raman_active": true, "kinetic_energy": "C 75%", "motion": "bends C₇H₃O₆N₂ groups"}, {"frequency_cm-1": 802, "symmetry": "Bu (⊥ b)", "relative_intensity": 2, "raman_active": false, "kinetic_energy": "C 71%", "motion": "bends C₇H₃O₆N₂ groups"}, {"frequency_cm-1": 831, "symmetry": "Au (∥ b)", "relative_intensity": 0, "raman_active": false, "kinetic_energy": "O 67%, C 18%", "motion": "bends C₇H₃O₆N₂ groups"}, {"frequency_cm-1": 835, "symmetry": "Ag", "relative_intensity": null, "raman_active": true, "kinetic_energy": "O 68%, C 18%", "motion": "bends C₇H₃O₆N₂ groups"}, {"frequency_cm-1": 930, "symmetry": "Ag", "relative_intensity": null, "raman_active": true, "kinetic_energy": "C 51%, O 39%"}, {"frequency_cm-1": 931, "symmetry": "Au (∥ b)", "relative_intensity": 3, "raman_active": false, "kinetic_energy": "C 51%, O 39%"}, {"frequency_cm-1": 934, "symmetry": "Bu (⊥ b)", "relative_intensity": 5, "raman_active": false, "kinetic_energy": "O 42%, C 38%, N 17%", "motion": "stretches C–N"}, {"frequency_cm-1": 935, "symmetry": "Bg", "relative_intensity": null, "raman_active": true, "kinetic_energy": "O 42%, C 38%, N 17%", "motion": "stretches C–N"}, {"frequency_cm-1": 947, "symmetry": "Bu (⊥ b)", "relative_intensity": 1, "raman_active": false, "kinetic_energy": "H 64%, C 32%", "motion": "bends C₇H₃O₆N₂ groups"}, {"frequency_cm-1": 948, "symmetry": "Bg", "relative_intensity": null, "raman_active": true, "kinetic_energy": "H 64%, C 32%", "motion": "bends C₇H₃O₆N₂ groups"}, {"frequency_cm-1": 959, "symmetry": "Bu (⊥ b)", "relative_intensity": 1, "raman_active": false, "kinetic_energy": "H 56%, C 42%", "motion": "bends C₇H₃O₆N₂ groups"}, {"frequency_cm-1": 959, "symmetry": "Bg", "relative_intensity": null, "raman_active": true, "kinetic_energy": "H 57%, C 41%", "motion": "bends C₇H₃O₆N₂ groups"}, {"frequency_cm-1": 982, "symmetry": "Ag", "relative_intensity": null, "raman_active": true, "kinetic_energy": "H 70%, C 29%", "motion": "bends C₇H₃O₆N₂ groups"}, {"frequency_cm-1": 982, "symmetry": "Au (∥ b)", "relative_intensity": 0, "raman_active": false, "kinetic_energy": "H 71%, C 28%", "motion": "bends C₇H₃O₆N₂ groups"}, {"frequency_cm-1": 1015, "symmetry": "Ag", "relative_intensity": null, "raman_active": true, "kinetic_energy": "C 90%"}, {"frequency_cm-1": 1018, "symmetry": "Au (∥ b)", "relative_intensity": 0, "raman_active": false, "kinetic_energy": "C 91%"}, {"frequency_cm-1": 1080, "symmetry": "Bu (⊥ b)", "relative_intensity": 19, "raman_active": false, "kinetic_energy": "H 69%, C 28%", "motion": "bends C₇H₃O₆N₂ groups"}, {"frequency_cm-1": 1084, "symmetry": "Bg", "relative_intensity": null, "raman_active": true, "kinetic_energy": "H 68%, C 28%", "motion": "bends C₇H₃O₆N₂ groups"}, {"frequency_cm-1": 1097, "symmetry": "Au (∥ b)", "relative_intensity": 8, "raman_active": false, "kinetic_energy": "H 71%, C 26%", "motion": "bends C₇H₃O₆N₂ groups"}, {"frequency_cm-1": 1098, "symmetry": "Ag", "relative_intensity": null, "raman_active": true, "kinetic_energy": "H 70%, C 26%", "motion": "bends C₇H₃O₆N₂ groups"}, {"frequency_cm-1": 1199, "symmetry": "Au (∥ b)", "relative_intensity": 1, "raman_active": false, "kinetic_energy": "C 85%", "motion": "stretches C–C"}, {"frequency_cm-1": 1199, "symmetry": "Ag", "relative_intensity": null, "raman_active": true, "kinetic_energy": "C 86%", "motion": "stretches C–C"}, {"frequency_cm-1": 1232, "symmetry": "Bu (⊥ b)", "relative_intensity": 0, "raman_active": false, "kinetic_energy": "H 80%, C 20%", "motion": "bends C₇H₃O₆N₂ groups"}, {"frequency_cm-1": 1234, "symmetry": "Bg", "relative_intensity": null, "raman_active": true, "kinetic_energy": "H 80%, C 20%", "motion": "bends C₇H₃O₆N₂ groups"}, {"frequency_cm-1": 1337, "symmetry": "Bu (⊥ b)", "relative_intensity": 100, "raman_active": false, "kinetic_energy": "N 52%, O 45%", "motion": "stretches N–O symmetrically"}, {"frequency_cm-1": 1340, "symmetry": "Bg", "relative_intensity": null, "raman_active": true, "kinetic_energy": "N 52%, O 45%", "motion": "stretches N–O symmetrically"}, {"frequency_cm-1": 1360, "symmetry": "Ag", "relative_intensity": null, "raman_active": true, "kinetic_energy": "O 45%, N 41%", "motion": "stretches N–O symmetrically"}, {"frequency_cm-1": 1361, "symmetry": "Au (∥ b)", "relative_intensity": 35, "raman_active": false, "kinetic_energy": "N 51%, O 45%", "motion": "stretches N–O symmetrically"}, {"frequency_cm-1": 1386, "symmetry": "Au (∥ b)", "relative_intensity": 34, "raman_active": false, "kinetic_energy": "C 55%, O 41%", "motion": "stretches C–O symmetrically"}, {"frequency_cm-1": 1399, "symmetry": "Bu (⊥ b)", "relative_intensity": 0, "raman_active": false, "kinetic_energy": "C 96%", "motion": "stretches C–C antisymmetrically"}, {"frequency_cm-1": 1399, "symmetry": "Ag", "relative_intensity": null, "raman_active": true, "kinetic_energy": "C 45%, O 41%", "motion": "stretches C–O symmetrically"}, {"frequency_cm-1": 1402, "symmetry": "Bg", "relative_intensity": null, "raman_active": true, "kinetic_energy": "C 95%", "motion": "stretches C–C antisymmetrically"}, {"frequency_cm-1": 1434, "symmetry": "Bu (⊥ b)", "relative_intensity": 0, "raman_active": false, "kinetic_energy": "C 75%, H 19%", "motion": "stretches C–C"}, {"frequency_cm-1": 1437, "symmetry": "Bg", "relative_intensity": null, "raman_active": true, "kinetic_energy": "C 75%, H 20%", "motion": "stretches C–C"}, {"frequency_cm-1": 1461, "symmetry": "Au (∥ b)", "relative_intensity": 6, "raman_active": false, "kinetic_energy": "C 73%, H 18%", "motion": "stretches C–C"}, {"frequency_cm-1": 1463, "symmetry": "Ag", "relative_intensity": null, "raman_active": true, "kinetic_energy": "C 75%, H 19%", "motion": "stretches C–C"}, {"frequency_cm-1": 1531, "symmetry": "Bu (⊥ b)", "relative_intensity": 21, "raman_active": false, "kinetic_energy": "N 62%, O 28%", "motion": "stretches N–O antisymmetrically"}, {"frequency_cm-1": 1540, "symmetry": "Bg", "relative_intensity": null, "raman_active": true, "kinetic_energy": "N 61%, O 29%", "motion": "stretches N–O antisymmetrically"}, {"frequency_cm-1": 1544, "symmetry": "Au (∥ b)", "relative_intensity": 60, "raman_active": false, "kinetic_energy": "N 58%, O 27%", "motion": "stretches N–O antisymmetrically"}, {"frequency_cm-1": 1566, "symmetry": "Ag", "relative_intensity": null, "raman_active": true, "kinetic_energy": "N 51%, O 26%, C 21%", "motion": "stretches N–O antisymmetrically"}, {"frequency_cm-1": 1600, "symmetry": "Bu (⊥ b)", "relative_intensity": 4, "raman_active": false, "kinetic_energy": "C 83%", "motion": "stretches C–C"}, {"frequency_cm-1": 1602, "symmetry": "Bg", "relative_intensity": null, "raman_active": true, "kinetic_energy": "C 85%", "motion": "stretches C–C"}, {"frequency_cm-1": 1633, "symmetry": "Au (∥ b)", "relative_intensity": 9, "raman_active": false, "kinetic_energy": "C 88%", "motion": "stretches C–C antisymmetrically"}, {"frequency_cm-1": 1639, "symmetry": "Bu (⊥ b)", "relative_intensity": 68, "raman_active": false, "kinetic_energy": "C 77%, O 22%", "motion": "stretches C–O antisymmetrically"}, {"frequency_cm-1": 1641, "symmetry": "Ag", "relative_intensity": null, "raman_active": true, "kinetic_energy": "C 79%", "motion": "stretches C–C antisymmetrically"}, {"frequency_cm-1": 1650, "symmetry": "Bg", "relative_intensity": null, "raman_active": true, "kinetic_energy": "C 74%, O 23%", "motion": "stretches C–O antisymmetrically"}, {"frequency_cm-1": 3211, "symmetry": "Ag", "relative_intensity": null, "raman_active": true, "kinetic_energy": "H 92%", "motion": "stretches C–H"}, {"frequency_cm-1": 3211, "symmetry": "Au (∥ b)", "relative_intensity": 2, "raman_active": false, "kinetic_energy": "H 92%", "motion": "stretches C–H"}, {"frequency_cm-1": 3211, "symmetry": "Bu (⊥ b)", "relative_intensity": 9, "raman_active": false, "kinetic_energy": "H 92%", "motion": "stretches C–H"}, {"frequency_cm-1": 3212, "symmetry": "Bg", "relative_intensity": null, "raman_active": true, "kinetic_energy": "H 92%", "motion": "stretches C–H"}, {"frequency_cm-1": 3218, "symmetry": "Ag", "relative_intensity": null, "raman_active": true, "kinetic_energy": "H 92%", "motion": "stretches C–H"}, {"frequency_cm-1": 3219, "symmetry": "Au (∥ b)", "relative_intensity": 13, "raman_active": false, "kinetic_energy": "H 92%", "motion": "stretches C–H"}]}, "ground_state": {"method": "r²SCAN+rVV10", "program": "dft", "energy_above_hull_meV_per_atom": 507, "magnetic_order": "none"}, "notes_on_the_results": {"notes": ["The Born charges, as means over directions and each element's atoms, are 1.33 for K, 0.13 for C, −1.08 for O, 1.75 for N and 0.24 for H. A line's dipole needn't follow from the mean Born charges, since their principal values run from −0.68 to 2.16 for C, from −2.11 to −0.36 for O and from 0.43 to 2.82 for N.", "The lowest vibration at Γ, at 23 cm⁻¹, is too near zero to tell whether the crystal would distort.", "The remaining notes are on the crystal's structure and ground state.", "Its volume ends 7% smaller than in the measured structure from which it began."]}, "run_times": {"this_property": ["r²SCAN+rVV10 finite-difference Γ-point phonons with their ground state (38 atoms, 32 k-points): 14 min on 16 vCPUs (Intel Xeon).", "r²SCAN DFPT permittivity and Born charges with their ground state (38 atoms, 32 k-points, further k-points of its own for the field's response): 44 s on 16 vCPUs (AMD EPYC).", "Together these used 4.0 vCPU-hours."]}}